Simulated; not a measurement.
{"formula": "Cu5Ge", "space_group": "C2/m", "property": "orbital make-up of the electronic states", "method": {"name": "r²SCAN, with Löwdin's projections of the states", "program": "our DFT code", "known_error": "In our tests on 61 crystals, our DFT code and VASP agreed within 0.05 eV on a centre and 1 point on a share nine times in ten, but another choice of orbitals often changes a share by 10 to 60% of itself, and typically moves a centre by 0.1 eV, or by 0.3 for an early metal's d and 0.7 for a metal's p."}, "notes": ["Our DFT code projects the states on free atoms' orbitals, made orthogonal by Löwdin's method, and our own script averages over energy, so counts and shares are approximate.", "A shell's centre is the mean energy of the middle 80% of its filled states, over all its element's atoms, and its marks are the means around their 10% and 90% points. Its count includes its share of the bonds, so a formally empty shell has one too.", "Energies are from the Fermi level, and states are counted down to −12 eV, or −17 for Ge 4s and Ge 4p. A shell may have gaps between its marks, so its centre is a mean and needn't be a level. Weight in a distant band can pull a mark far out, and the centre too.", "Densities of states are of both spins, and are converged to about 5%, except beside narrow peaks and in dips. Those at the Fermi level are averaged over about 0.1 eV, so beside a steep edge they take in its tail.", "The rest of the states lies in shells that aren't named, such as most elements' outer s, or in no orbital, as between the atoms. Most metals' empty p shells aren't projected on, so their neighbours' counts and shares take in part of that weight."], "structure": {"cell": {"a": 8.09, "b": 3.684, "c": 5.127, "beta": 109.12}, "sites": [["Cu", "2a", 0, 0, 0], ["Cu", "4i", 0.3295, 0, 0.671], ["Cu", "4i", 0.3365, 0, 0.1637], ["Ge", "2c", 0, 0, 0.5]], "relaxed_in": "r²SCAN", "starting_structure": "a calculated one from the Alexandria database"}, "values": {"filled_shells": {"Cu 3d": {"electrons_per_atom": 9.8, "centre_eV": -3.29, "lower_mark_eV": -4.8, "upper_mark_eV": -2.1}, "Ge 4s": {"electrons_per_atom": 1.6, "centre_eV": -9.28, "lower_mark_eV": -11.6, "upper_mark_eV": -1.9}, "Ge 4p": {"electrons_per_atom": 3.5, "centre_eV": -4.43, "lower_mark_eV": -7.3, "upper_mark_eV": -0.7}}, "states_at_the_fermi_level_per_eV_per_atom": 0.28, "mean_states_per_eV_per_atom_in_ranges_from_the_fermi_level": {"−1.5 to 0 eV": 0.36, "−0.3 to 0 eV": 0.31, "0 to 0.3 eV": 0.26, "0 to 1.5 eV": 0.25}, "shares_at_the_fermi_level_percent": {"Cu 3d": 30, "Ge 4p": 28, "Ge 4s": 4, "the rest": 38}, "states_at_the_fermi_level_per_eV_per_atom_of_its_element": {"Cu 3d": 0.1, "Ge 4s": 0.069, "Ge 4p": 0.47}}, "ground_state": {"method": "r²SCAN", "program": "our DFT code", "energy_above_hull_meV_per_atom": 17, "magnetic_order": "none"}, "notes_on_the_results": {"notes": ["Within 1.5 eV of the Fermi level the density of states, per eV and atom and averaged over about 0.1 eV, is highest (0.45) at the lower end of that range. Within 1.5 eV of the Fermi level it is lowest (0.22) at the upper end of that range."]}, "run_times": {"this_property": ["Our DFT code, r²SCAN single point with density of states (6 atoms, 968 k-points, 5,600-point k-mesh for the density of states): 39 s on 16 vCPUs (AMD EPYC)."]}}